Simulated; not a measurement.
{"step": "N2* → 2 N*", "face": "TaSi₂(10-12)", "about": "Part of a network of reactions for the thermal atomic layer deposition of TaSi2 on itself. The slab was cut from the crystal at rev-vdW-DF2's lattice (a = 4.800, c = 6.586 Å), and is 7.6 Å thick, with its lowest 52% of atoms held and Si outermost. In rev-vdW-DF2 it had the lowest surface energy of 24 endings of 6 low-index faces that aren't polar, each in its smallest cell, at chemical potentials midway between those of the film's equilibria with its two neighbouring solids. In rev-vdW-DF2's tests of this slab with Cl, CO and an adatom, a finer k-mesh than the energies' moved an energy of adsorption by up to 0.009 eV (0.6%), a wider cell (where the site was the same) by 0.01 eV (0.7%), and more held layers by 0.06 eV (3.8%), where the percentages are of those energies' mean size.", "method": "Plane-wave PAW DFT in our DFT code. rev-vdW-DF2 made the structures and vibrations, from starts that learned potentials proposed, and r²SCAN+rVV10, optB88-vdW and RPBE are single points on those structures. optB88-vdW is close kin to rev-vdW-DF2, so their agreement shows little, and RPBE has no dispersion, so it binds large fragments too weakly. A star marks what is adsorbed. Each fragment is alone in its cell on a clean face, where a film that grows is crowded and rough. Energies are electronic, with no zero-point energy unless they say so. The slab is Ta27Si60, with its lowest 45 atoms held, in a cell of 1.53 nm² by 22.5 Å, with a dipole correction. Its k-mesh is 2×2 shifted for structures and 3×3 shifted for energies, which are extrapolated from a Gaussian smearing of 0.2 eV. Each energy had a search for lower electronic states. rev-vdW-DF2's also tested for a magnet, and the other methods have spin only where it found one. Wavenumbers are with the slab held still, so by the reduced mass the stretch of a bond to one of its atoms is too low, by up to about half where that atom is much the lighter. Reactants and products are each at their lowest found, and apart, from runs that aren't among those timed here. Free molecules and solids were relaxed in rev-vdW-DF2 too, in cells and meshes of their own, and each method has one cutoff for them and the slab. Atoms count as bonded within 1.22 times the sum of their covalent radii plus 0.1 Å, and hollows of different stacking aren't told apart.", "search": "The learned potential PET-MAD began 18 scans and 40 guesses with the bonds half made, and refined the lowest, which it also tried at 24 other places. Another learned potential climbed from 32 copies of the lowest tops. DFT tried 3 of the lowest paths, and a lower one may exist. Moves between sites and conformers are taken to be faster than the step. One calculator jumped between all these structures, which is the likely cause of any warning on its trajectory's energy.", "known_errors": ["Against 15 barriers of small molecules on Ru, Rh, Ir and NiAl, derived from measurements (three are those of functionals that match molecular beams, one of them RPBE), the mean absolute error was 0.41 eV (46% of the mean size) in rev-vdW-DF2, 0.50 (55%) in r²SCAN+rVV10, 0.35 (39%) in optB88-vdW and 0.16 (18%) in RPBE. On average rev-vdW-DF2 put the 7 from the gas 0.56 eV (77%) too low, the 5 splittings on the surface 0.29 eV (31%) too low and the 3 recombinations 0.28 eV (22%) too high. In rev-vdW-DF2, 29 differences between them of over 0.2 eV (0.87 on average) were 58% off, and 86% had the right sign. So rev-vdW-DF2 missed our pass mark (0.2 eV and 25%, with differences under 50% off and 85% right in sign). RPBE met it. Trends between faces are barely tested. No measured case had a halogen, a precursor or a large ligand, or was on Mo or a silicide.", "A random 162 steps were searched again on PET-MAD alone, about three times as hard and from another seed. In rev-vdW-DF2 its top was over 0.1 eV lower (about 14% of a typical barrier) in 24, and that much higher in 11. Only 10 of the lower ones were converged saddles that lead to the products, and those were at most 0.5 eV lower.", "As a test of the program alone, VASP made r²SCAN+rVV10 single points on the same structures for 1099 steps of smaller fragments without spin. Its barriers differed from our DFT code's by a mean 0.004 eV (0.6% of their mean size), and by at most 0.03."], "outcome": "The top is a saddle that was converged on DFT's forces, with a negative curvature along its mode. DFT relaxations from its two sides gave the structures before and after it. Those could stop at 0.05 eV/Å, so either may be a shelf and no true minimum.", "top_above_the_reactants_eV": {"rev-vdW-DF2": 0.95, "r²SCAN+rVV10": 1.12, "optB88-vdW": 0.94, "RPBE": 1.34, "range": "0.40 eV, 37% of their mean size (0.18 eV without RPBE)"}, "top_above_the_free_molecule_eV": {"rev-vdW-DF2": 0.55, "r²SCAN+rVV10": 0.71, "optB88-vdW": 0.55, "RPBE": 1.35, "range": "0.80 eV, 101% of their mean size (0.16 eV without RPBE)", "signs": "agree"}, "reaction_energy_eV": {"rev-vdW-DF2": -2.38, "r²SCAN+rVV10": -2.45, "optB88-vdW": -2.52, "RPBE": -1.78, "range": "0.74 eV, 32% of their mean size (0.14 eV without RPBE)", "signs": "agree"}, "rates": {"about": "By transition-state theory, at kT/h over the highest in free energy of the top and the two sides, with no tunnelling, diffusion or count of equivalent paths. Where two fragments meet, a constant is per site, and is to be multiplied by both coverages. The adsorbate's atoms vibrate harmonically on a rigid slab, with imaginary modes and those under 50 cm⁻¹ raised to that, which understates the entropy of what is loosely bound.", "°C": [200, 300, 400], "forward": {"rev-vdW-DF2_zero_point_change_to_the_top_eV": -0.06, "rev-vdW-DF2_prefactor_over_the_top_at_300_°C_per_s": "5.3e+11", "log10_rate_constant_per_s": {"rev-vdW-DF2": [2.3, 3.9, 5.1], "r²SCAN+rVV10": [0.5, 2.4, 3.8], "optB88-vdW": [2.4, 4.0, 5.1], "RPBE": [-1.8, 0.5, 2.2], "range": [4.2, 3.5, 2.9], "range_without_RPBE": [1.9, 1.6, 1.3]}}, "backward": {"rev-vdW-DF2_zero_point_change_to_the_top_eV": -0.04, "rev-vdW-DF2_prefactor_over_the_top_at_300_°C_per_s": "9.6e+12", "log10_rate_constant_per_s": {"rev-vdW-DF2": [-22.1, -15.9, -11.6], "r²SCAN+rVV10": [-24.7, -18.0, -13.4], "optB88-vdW": [-23.5, -17.1, -12.6], "RPBE": [-19.8, -14.0, -10.0], "range": [4.9, 4.0, 3.4], "range_without_RPBE": [2.6, 2.1, 1.8]}}, "from_the_gas": {"about": "Of an ideal gas that is trapped at every collision, and then either leaves or takes this step, on 15 sites a nm².", "collisions_per_site_and_s_at_10_Pa": [15000.0, 14000.0, 13000.0], "log10_chance_per_collision": {"rev-vdW-DF2": [-9.5, -8.5, -7.7], "r²SCAN+rVV10": [-11.2, -9.8, -8.9], "optB88-vdW": [-9.6, -8.5, -7.7], "RPBE": [-18.1, -15.5, -13.7], "range": [8.6, 7.0, 6.0], "range_without_RPBE": [1.7, 1.3, 1.2]}}}, "in_rev-vdW-DF2": {"apart": {"N2*": "N to 1 Ta", "N*": "N to 1 Si and 2 Ta"}, "along_the_path": {"before": {"eV_against_the_top_on_the_structures_mesh": -0.16, "parting_N1–N2_Å": 1.43, "bonded": "N to 1 Si and 2 Ta; N to 1 Si and 1 Ta"}, "top": {"eV_against_the_top_on_the_structures_mesh": 0.0, "parting_N1–N2_Å": 1.74, "bonded": "N to 1 Si and 2 Ta; N to 1 Si and 1 Ta"}, "after": {"eV_against_the_top_on_the_structures_mesh": -1.67, "parting_N1–N2_Å": 2.89, "bonded": "N to 1 Si and 2 Ta; N to 1 Si and 1 Ta"}}, "at_the_top": {"bonds_to_the_slab_Å": {"N1–Si(s)": [1.81], "N1–Ta(s)": [2.12, 2.2], "N2–Si(s)": [1.81], "N2–Ta(s)": [2.04]}, "own_bonds_Å": {"N1–N2": 1.74}, "bader_charge_e": -2.52, "bader_charges_e": {"N1": -1.35, "N2": -1.17}, "work_function_eV": {"clean": 4.94, "with_it": 5.02}, "d_band_centre_of_the_bonded_atoms_when_clean_eV": 0.62, "largest_move_of_a_slab_atom_Å": 0.25, "wavenumbers_cm-1": "413i 327 404 467 519 536", "structure_Å": "N1 0.00 0.00 0.47; N2 -0.42 -1.62 0.94; Ta(s) -0.72 1.15 -1.16; Ta(s) 0.66 -1.68 -0.79; Si(s) 1.59 0.81 0.20; Si(s) -1.70 -2.61 0.13"}}, "notes": ["No barrier was sought between the gas and its adsorbed state."], "notes_on_the_results": {"doubts": ["N* moves an atom of the slab by 0.77 Å, so it doesn't simply lie on the face as that was cut."]}, "run_times": ["a search for a fragment's poses with the learned potential PET-MAD (89 atoms): 236 s on 16 vCPUs (AMD EPYC).", "a search for a step's saddles with the learned potential PET-MAD (89 atoms): 972 s on 16 vCPUs (Intel Xeon).", "rev-vdW-DF2 search for a saddle and its ends in our DFT code, with the learned potential PET-MAD choosing the steps, 2 runs (89 atoms): 502 to 674 s each on 16 vCPUs (AMD EPYC).", "rev-vdW-DF2 relaxation of a slab in our DFT code (87 atoms): 36 s on 16 vCPUs (AMD EPYC).", "rev-vdW-DF2 single point on a slab in our DFT code, with a search for lower electronic states, 3 runs (87 to 89 atoms): 24 to 905 s each on 16 vCPUs (AMD EPYC, Intel Xeon).", "r²SCAN+rVV10 single point on a slab in our DFT code, with a search for lower electronic states, 2 runs (87 to 89 atoms): 109 to 156 s each on 16 vCPUs (AMD EPYC).", "optB88-vdW single point on a slab in our DFT code, with a search for lower electronic states, 2 runs (87 to 89 atoms): 45 to 56 s each on 16 vCPUs (AMD EPYC).", "RPBE single point on a slab in our DFT code, with a search for lower electronic states, 2 runs (87 to 89 atoms): 39 to 51 s each on 16 vCPUs (AMD EPYC, Intel Xeon).", "searches for saddles and their ends with a learned potential, and not DFT (89 atoms): 26 s on one shared H100.", "rev-vdW-DF2 force constants of an adsorbate by finite differences in our DFT code (89 atoms): 196 s on 16 vCPUs (AMD EPYC)."]}